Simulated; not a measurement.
{"formula": "SrAg10Ga2", "space_group": "Fmmm", "property": "electric field gradients and quadrupole couplings", "method": {"name": "r²SCAN", "program": "dft", "known_error": "In our tests on 74 crystals, 83 quadrupole couplings of various elements lay typically 10% from the measured ones, and within 25% four times in five, though small ones can be far off."}, "caution": "Some of these results are doubtful; see the notes after them.", "structure": {"cell": {"a": 5.372, "b": 13.314, "c": 13.692}, "sites": [["Sr", "4a", 0, 0, 0], ["Ag", "8e", 0.25, 0.25, 0], ["Ag", "16m", 0, 0.1089, 0.3861], ["Ag", "16m", 0, 0.1755, 0.177], ["Ga", "8d", 0.25, 0, 0.25]], "relaxed_in": "r²SCAN", "starting_structure": "a calculated one from the Alexandria database"}, "values": {"sites": null}, "ground_state": {"method": "r²SCAN", "program": "dft", "energy_above_hull_meV_per_atom": 44, "magnetic_order": "none"}, "notes_on_the_results": {"notes": ["The gradients are for atoms at rest. Vzz is the tensor's principal value of largest size, in 10²¹ V/m², and η its asymmetry. C_Q is the size of eQVzz/h, for ⁶⁹Ga, which has spin 3/2 and Q = +171 mb (Stone, IAEA, INDC(NDS)-0833, 2021). A site's number counts its element's sites in the structure's order. None is given as a value, since a gradient at Ga didn't settle.", "The gradient at Ga didn't settle, since its Vzz of about −2.22 changes by 1.02 on a coarser mesh of k-points.", "Vzz at other sites: Sr −0.29, Ag1 +7.43 (with η = 0.85, so of unsure sign), Ag2 −6.11, Ag3 +3.71. Vzz at Sr is unsure, since it changes much with the k-points.", "At another element's site that isn't called unsure, a coarser mesh of k-points may change the gradient by up to a quarter, or by 0.04 × 10²¹ V/m² where it is small."]}, "run_times": {"this_property": ["r²SCAN single point with electric field gradients, 2 runs (13 atoms): 17 s (360 k-points) and 20 s (768 k-points) on 16 vCPUs."]}}